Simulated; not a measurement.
{"formula": "Mg5Ga2Sn", "space_group": "I4/mcm", "property": "relaxed structure and formation energy", "method": {"name": "r²SCAN", "program": "dft", "known_error": "On alloys and other crystals with few anions or none in our tests, it missed measured formation enthalpies by 0.05 eV per atom and volumes by 1.5% on average. Its competing phases and elements may have used any of our builds. Put on one zero, their energies agreed within 0.13 meV per atom in nine of ten, but about one magnetic run in fifty ended in another state."}, "notes": ["A learned potential took the relaxation's first steps, and DFT finished it. No distortion of lower symmetry was looked for, except any that an order of spins or orbitals brings, so the crystal may be unstable against one.", "The values with spin–orbit coupling rest on a further run, with no atom moved. All the others leave it out.", "The hull is built from a list of measured and predicted phases of these elements, in the same method. Most of those were relaxed by a learned potential and then loosely by DFT, which in a few left the potential's cell as it was.", "The states at the Fermi level are averaged over about 0.1 eV.", "A label such as Mg1 counts that element's sites, in the structure's order.", "The formation energy is relative to hcp Mg, α-Ga and grey Sn.", "Our list of phases has no other structure of this formula, so none was compared.", "r²SCAN puts grey tin, the reference for Sn, about 0.1 eV per atom too far below white tin, the metal (against the real difference in Mehl et al., arXiv:2010.07168). So a metal's formation energy can be about 0.1 eV too high for each Sn atom, as our fit to measured intermetallics also finds, with a wide scatter. That changes its energy above the hull only where elemental Sn is a competing phase."], "values": {"formation_energy_eV_per_atom": -0.139, "energy_above_hull_meV_per_atom": 60, "cohesive_energy_eV_per_atom": 2.33, "band_gap_eV": 0.0, "states_at_fermi_level_per_eV_per_atom": 0.37, "unenhanced_sommerfeld_coefficient_mJ_per_K2_per_mol_of_atoms": 0.88, "density_g_per_cm3": 3.68, "volume_Å3_per_atom": 21.4, "magnetic_order": "none", "formation_energy_with_spin_orbit_eV_per_atom": -0.139, "band_gap_with_spin_orbit_eV": 0.0, "states_at_fermi_level_with_spin_orbit_per_eV_per_atom": 0.37, "dimensions_of_bonding": 3, "is_polar": false, "nearest_neighbours_Å": {"Ga–Ga": 2.54, "Mg–Ga": 2.79, "Mg–Sn": 3.03}, "neighbours": {"Mg1": "4 Ga at 2.80 Å, 8 Mg at 3.25 Å and 2 Sn at 3.40 Å", "Mg2": "3 Ga (1 at 2.79 and 2 at 2.86 Å), 2 Sn at 3.03 Å and 4 Mg (2 at 3.25, 1 at 3.39 and 1 at 3.41 Å)", "Ga": "1 Ga at 2.54 Å and 8 Mg (2 at 2.79, 2 at 2.80 and 4 at 2.86 Å)", "Sn": "10 Mg (8 at 3.03 and 2 at 3.40 Å)"}, "lowest_mixture_of_other_formulas": [{"formula": "Mg2Ga", "space_group": "P-62c", "share_of_atoms": 0.375, "formation_energy_eV_per_atom": -0.154, "structure_is_from": "the Materials Project"}, {"formula": "Mg2Sn", "space_group": "Fm-3m", "share_of_atoms": 0.375, "formation_energy_eV_per_atom": -0.26, "structure_is_from": "the Materials Project"}, {"formula": "MgGa", "space_group": "Cmcm", "share_of_atoms": 0.25, "formation_energy_eV_per_atom": -0.173, "structure_is_by_analogy": true}], "energy_above_that_mixture_meV_per_atom": 60}, "structure": {"cell": {"a": 7.097, "c": 13.596}, "sites": [["Mg", "4c", 0, 0, 0], ["Mg", "16l", 0.1701, 0.6701, 0.14], ["Ga", "8h", 0.3733, 0.8733, 0], ["Sn", "4a", 0, 0, 0.25]], "relaxed_in": "r²SCAN", "before_relaxation": {"source": "a calculated one from the Alexandria database", "space_group": "I4/mcm", "cell": {"a": 7.211, "c": 13.41}, "sites": [["Mg", "4c", 0, 0, 0], ["Mg", "16l", 0.1642, 0.6642, 0.145], ["Ga", "8h", 0.3712, 0.8712, 0], ["Sn", "4a", 0, 0, 0.25]]}}, "notes_on_the_results": {"notes": ["The relaxed crystal is itself among the listed phases, one from Alexandria.", "No lower state came from starting with parallel or opposed spins."]}, "run_times": {"relaxation_and_ground_state": ["The learned potential PET-MAD, first guess at the structure, which DFT may not use (16 atoms): 16 s on 4 vCPUs (AMD EPYC).", "r²SCAN single point, 6 runs (16 atoms): from 11 s (5×5×5 k-mesh, light settings) to 22 s (245 k-points) on 4 vCPUs, summing to 1.8 min.", "r²SCAN single point, 5 runs (spin-polarised, light settings): from 10 s (16 atoms, 5×5×5 k-mesh) to 26 s (32 atoms, 64 k-points) on 16 vCPUs (AMD EPYC), summing to 86 s.", "r²SCAN relaxation (16 atoms, 147 k-points, 5 steps): 12 s on 16 vCPUs (AMD EPYC).", "r²SCAN single point with band energies (16 atoms, 147 k-points, bands at 70 k-points): 10 s on 16 vCPUs (AMD EPYC).", "r²SCAN single point with density of states (16 atoms, 75 k-points, 600-point k-mesh for the density of states): 10 s on 16 vCPUs (AMD EPYC).", "r²SCAN+SOC single point with density of states (16 atoms, 75 k-points, 600-point k-mesh for the density of states): 26 s on 16 vCPUs (AMD EPYC).", "Together these used 47 vCPU-minutes."]}}